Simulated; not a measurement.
{"formula": "Cu3In2(PO4)4", "space_group": "P2_1/c", "property": "lattice thermal conductivity", "of": {"temperature_K": 300}, "method": {"name": "the phonons' Boltzmann equation with three-phonon, four-phonon and isotope scattering but none by spins, and wave-like tunnelling between branches, on forces from r²SCAN", "program": "The DFT code, phono3py 4.13 and FourPhonon 1.3, with our own scripts for the force constants", "known_error": "Our test against measurement left out runs that failed such a check."}, "notes": ["The forces are those of the antiferromagnetic state that was calculated, at 0 K. Heat that the spins carry is left out, and so is their scattering of phonons. That scattering would lower the lattice's part, above all where the spins are disordered. In our test at 300 K, MnF₂, MnO and MnTe, and NiO and Fe₂O₃ with a U, came out at 0.7 to 1.4 times their measured conductivities, but Cr₂O₃ at 3.4 times.", "An element's sites are numbered in the order in which the structure lists them.", "Wavevectors q are in the reciprocal axes of the conventional cell.", "The remaining notes are on the crystal's structure and ground state.", "r²SCAN can choose the wrong magnetic order, or give one to a crystal that really has none."], "caution": "Some of these results are doubtful; see the notes after them.", "values": {"conductivity_W_per_m_K": null}, "structure": {"cell": {"a": 8.94, "b": 8.829, "c": 7.882, "beta": 107.78}, "sites": [["Cu", "2a", 0, 0, 0], ["Cu", "4e", 0.4053, 0.1277, 0.388], ["In", "4e", 0.2444, 0.5005, 0.2464], ["P", "4e", 0.0866, 0.1883, 0.356], ["P", "4e", 0.4011, 0.6623, 0.6589], ["O", "4e", 0.061, 0.6396, 0.1035], ["O", "4e", 0.0872, 0.1354, 0.8428], ["O", "4e", 0.1109, 0.1262, 0.1867], ["O", "4e", 0.2375, 0.1335, 0.5071], ["O", "4e", 0.268, 0.6105, 0.5003], ["O", "4e", 0.4045, 0.6622, 0.19], ["O", "4e", 0.4053, 0.5843, 0.833], ["O", "4e", 0.4366, 0.1474, 0.8805]], "relaxed_in": "r²SCAN", "starting_structure": "a measured one from the Crystallography Open Database"}, "ground_state": {"method": "r²SCAN", "program": "dft", "energy_above_hull_meV_per_atom": 2, "magnetic_order": "antiferromagnetic"}, "notes_on_the_results": {"notes": ["The conductivity isn't settled, since the mesh of phonons is too coarse for it.", "The solution itself came to 4.23 W/(m K), as a mean over directions. That and the figures below may be far off, and count as no values. The force constants were fitted to the forces in 70 randomly displaced supercells, with Born charges found by perturbation theory with PBEsol+U, on the crystal as relaxed in that, with a U of 7 eV on Cu.", "By direction, the solution came to 3.81 W/(m K) along a, 4.82 along b and 4.23 along c, and its principal values are 3.58, 4.29 and 4.82. The lowest lies 17° from the normal to b and c.", "The heat capacity is 2.35 MJ/(m³ K). In displacements as large as classical thermal motion's, the cubic forces are 14% of the harmonic ones. The strongest bonds set that figure, which says little of a loosely held atom. Over all the modes, most of which carry little heat, the phonons' widths are on average 1.9% of their frequencies. Four-phonon collisions make 7% of the scattering of those that carry the heat.", "Half of the heat is carried by phonons below 50 cm⁻¹, and nine tenths below 106, in a spectrum that reaches 1191 and whose widest gap runs from 675 to 891. Half is carried by free paths of over 69 nm, in modes that hold 0.36% of the heat capacity. Half is carried by phonons that are faster than 3.0 km/s, and half by those that live longer than 19 ps. These medians follow whichever modes still carry the heat, so more scattering can raise them.", "By frequency, 35% of the heat is carried below 40 cm⁻¹, and from there, in steps of 20 cm⁻¹, the shares are 35, 16, 4, 3, 2 and 1%, with 4% above 160. By branch, counted from the lowest at each wavevector, the first 6 carry 33, 27, 23, 2, 1 and 1%, and the other 144 together 14%.", "These are the 8 modes with the largest shares of the heat on this mesh of 125 wavevectors, each with its number of equivalent wavevectors, its frequency, speed and lifetime, and their joint share: branch 3 at q = (0, 1/5, 0), ×2, 50 cm⁻¹, 6.4 km/s, 31 ps, 6.4%; branch 3 at q = (1/5, 0, 0), ×2, 43 cm⁻¹, 5.3 km/s, 26 ps, 3.6%; branch 1 at q = (0, 0, 1/5), ×2, 26 cm⁻¹, 2.8 km/s, 73 ps, 3.4%; branch 1 at q = (1/5, 0, 0), ×2, 25 cm⁻¹, 3.4 km/s, 53 ps, 3.1%; branch 2 at q = (1/5, 1/5, 0), ×4, 36 cm⁻¹, 3.2 km/s, 33 ps, 3.0%; branch 1 at q = (0, 1/5, 1/5), ×4, 38 cm⁻¹, 3.2 km/s, 30 ps, 2.9%; branch 1 at q = (0, 1/5, 0), ×2, 23 cm⁻¹, 2.9 km/s, 66 ps, 2.8%; branch 3 at q = (1/5, 1/5, 0), ×4, 67 cm⁻¹, 5.2 km/s, 12 ps, 2.8%. The modes nearest Γ also stand for the longer waves that the mesh misses, so their shares, and those of the lowest frequencies, depend on the mesh.", "It would be 7% higher without four-phonon scattering, the same with one isotope of each element, and the same by relaxation times, which treat every collision as resisting the flow. Tunnelling between modes gives 10% of it, or 0.40 W/(m K), which is left out of the shares of the heat above. Our own correction for the longest sound waves, which phono3py's mesh samples poorly, gives 21% of the conductivity. In grains of 100 nm, whose walls scatter every phonon, it is 2.57 W/(m K), or 61% as much. That includes 0.41 W/(m K) of tunnelling, which was calculated again with the walls' scattering added to the modes' widths. Of the heat in those grains, tunnelling aside, half is carried below 56 cm⁻¹ and nine tenths below 136, and the lowest three branches carry 71%. With tunnelling, the conductivity within such a grain is 2.34 W/(m K) along a, 2.92 along b and 2.58 along c. Tunnelling isn't calculated again for the mean values without four-phonon scattering and with one isotope of each element, but is held at 0.40 W/(m K).", "By the fitted force constants, the lowest optical mode at Γ is 72 cm⁻¹, with 49% of its kinetic energy on Cu (34% on Cu2 and 14% on Cu1), 26% on O and 16% on In; and the lowest mode of the waves that double the cell, at q = (0, 1/2, 0), is 52 cm⁻¹, with 30% of its kinetic energy on O, 28% on Cu (22% on Cu2), 28% on In and 14% on P. A mode can be low because its atoms are heavy, so these shares needn't show which atom is held most loosely.", "A separate calculation of its harmonic spectrum, by frozen waves, found no imaginary mode at its own wavevectors.", "The remaining notes are on the crystal's structure and ground state.", "Without a U, the gap in r²SCAN of a compound with moments on an open d shell can be several times too narrow."]}, "run_times": {"this_property": ["Drawing of randomly displaced supercells: 7 s on 4 vCPUs (AMD EPYC).", "r²SCAN single point, 74 runs (spin-polarised): from 29 s (150 atoms, 4 k-points) to 8.4 min (250 atoms, 9 k-points) on 16 vCPUs, summing to 2.8 h.", "PBEsol+U single point, 3 runs (50 atoms, spin-polarised): from 16 s (16 k-points) to 79 s (72 k-points) on 16 vCPUs (Intel Xeon), summing to 2.0 min.", "PBEsol+U search for the lowest filling of the orbitals (50 atoms, 6 k-points, spin-polarised, light settings): 1.8 min on 4 vCPUs (Intel Xeon).", "PBEsol+U relaxation (50 atoms, 16 k-points, spin-polarised, 6 steps): 46 s on 16 vCPUs (Intel Xeon).", "PBEsol+U single point with band energies, 2 runs (50 atoms, 72 k-points, spin-polarised): 1.9 min (bands at 96 k-points) and 2.4 min (bands at 68 k-points) on 16 vCPUs (Intel Xeon).", "PBEsol+U DFPT permittivity and Born charges with their ground state (50 atoms, 24 k-points, further k-points of its own for the field's response, spin-polarised): 2.8 min on 16 vCPUs (AMD EPYC).", "phono3py and FourPhonon, phonon Boltzmann transport with three-phonon scattering and randomly sampled four-phonon processes, after a fit of force constants to given forces (50 atoms, 125 three-phonon q-points): 41 min on 16 vCPUs (AMD EPYC).", "Together these used 58 vCPU-hours."]}}